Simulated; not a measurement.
{"what": "Modifying a surface, as before an etch: added HCl, on GaN(0001), with NH₂ on three in four of the top Ga atoms and NH₃ on the rest", "coverage": "1 HCl molecule in the cell, which is 1.0 per nm², or 1/12 for each (1×1) cell of the unreconstructed face", "series": "The coverage changes, through 1, 2, 4, 6 and 8 in the cell.", "method": "Plane-wave PAW DFT in our DFT code, with a smooth cutoff centred on 570 eV, a Γ-centred 2×2 mesh, a dipole correction, and Gaussian smearing of 0.02 eV, extrapolated to zero. Slabs and gases were relaxed in r²SCAN+rVV10. RPBE, rev-vdW-DF2 and HSE06 are single points on the r²SCAN+rVV10 structures and lattice, and of those only rev-vdW-DF2 has dispersion. The cell keeps the untreated lattice, so a modified layer can be strained. Energies have no zero-point, thermal or spin–orbit terms, and none is a barrier. Each slab's energy had a search for lower electronic states, spin-polarised ones included (a lighter one in HSE06). Each gas is the lowest of a few shapes, in each functional's own lowest spin, which needn't be the measured ground state.", "starting_surface": "Ga₄₈H₃₆N₆₀, over 104.9 Å². The slab was cut from the bulk crystal, with 4 bilayers, and H on three in four of the back's N atoms, which fills its bands. The lowest 2 bilayers and those H are held. The best arrangements from annealing with the learned potential PET-MAD-S were at most 0.01 eV lower in DFT. The slab is undoped, so the field of the crystal's spontaneous polarisation isn't screened by carriers.", "search": "Basin hopping with short anneals, on the learned potentials PET-MAD-XS and PET-MAD-S (1.6), which have no spin, tried 4,784 structures, with the added atoms on the surface, in its bonds and beneath it. The lowest structures on like materials, at a neighbouring coverage (after a further search) and with other added elements were also tried here, first on a learned potential. The structure shown was missed by this coverage's own search, and found by a further search from a neighbouring coverage's lowest. The surface's own atoms could move, but none was added or lost. A structure didn't count if a molecule had come off (but for a hydride that hydrogen bonds hold), if two like added atoms had bonded, if one lay among the held atoms, or if it stood over 6 Å above the starting top. DFT calculated 19 of them and relaxed 15, with PET-MAD-S choosing the optimiser's steps. The lowest in this cell needn't be the real surface's form, nor one that it can reach.", "known_errors": "This surface's values haven't been checked against measurements. On elemental metals, r²SCAN+rVV10 overbound 14 measured adatoms by a mean 12% of their bonds (0.41 eV), and RPBE erred by 5%. Against nine measured enthalpies of reactions among main-group gases, the bare electronic energies were off by a mean 2% (0.16 eV) in r²SCAN+rVV10, 8% in RPBE, 5% in rev-vdW-DF2 and 2% in HSE06. Against four of tungsten's fluorides, which also lack spin–orbit coupling, r²SCAN+rVV10 overbound by a mean 7% (0.9 eV). Removal energies haven't been checked against measurements, and aren't etch rates. They can jump by several eV between coverages, with how well the hole heals. Of about 1,600 whose remaining atoms another calculation also reached, a fifth were over 10% lower with the rest in its lowest known form. RPBE's removal energies can be far below the others'. In one test each on Si, TiN and HfO₂, relaxing the slabs in RPBE at its own volume raised them by 1, 5 and 19% (up to 0.65 eV), which closed under a fifth of that difference. A second search, twice as hard and from another seed, ended over 0.05 eV a cell above or below the first in 3 of 78 plain overlayers, and in 33 of 76 rebuilt layers. Those 33 differed by a median 3% of the mean reaction energy (0.04 eV), and four by over 10%. On the same structures and one k-point, VASP differed from our DFT code by a mean 0.7% in both 173 reaction energies (0.01 eV) and 100 removal energies (0.03 eV). Lower structures can still have been missed. A rebuilt layer's shift of levels depends on the structure that its search ended in, which all the methods share. In 76 such layers a second search moved it by a mean 22% (0.24 eV) in r²SCAN+rVV10, and by up to 2 eV, with a change of sign. It moved 78 plain overlayers' shifts by a mean 4%, and seven of those by 0.05 to 0.5 eV.", "lowest_structure_in_r²SCAN+rVV10": "Back bonds broken in the cell: 3. Added atoms that lie beneath a neighbour, other than H on N, O or a halogen: 0. Atoms other than H, N, O, S and halogens that lie over 1.2 Å from the starting places that they best match: 1 Ga (up to 4.7 Å; 1 lifted by over 1.5 Å, and at most 2.8). Still whole: 0 of the 1 HCl. New bonds to the starting surface's terminal groups aren't counted, though those can take part. The starting surface had 2 NH₃ more.", "reaction_energies_eV (negative is downhill)": [{"reaction": "HCl(g) → HCl(surface, split or whole)", "mean_from_the_starting_surface": {"r²SCAN+rVV10": -1.58, "RPBE": -1.14, "rev-vdW-DF2": -1.43, "HSE06": -1.5}, "methods_on_its_sign": "they agree"}], "taking_off_an_atom": {"about": "The energy to take one atom of the surface into the gas, alone or with ligands from within 5 Å. PET-MAD-S ranked up to 12 unlike atoms that have enough within that reach, mostly with only their own and the nearest others, and DFT relaxed what the easiest of those left behind. That had no further search, so each value is an upper bound on its reaction's energy in this cell. A lone atom was taken from a modified site. Bonds and moves are net changes, since a like atom can drop into the hole. Only these products were tried.", "from_this_surface": [{"leaves_as": "NH₃(g)", "its_unpaired_electrons_in_r²SCAN+rVV10": 0, "energy_eV": {"r²SCAN+rVV10": 2.06, "RPBE": 1.01, "rev-vdW-DF2": 1.82, "HSE06": 1.65}, "methods_on_the_sign": "they agree", "bonds_cut": {"N–H": 1, "Ga–N": 1}, "its_ligands": "It had 2 of its 3 ligands, and took 1 from other atoms.", "atoms_tried": 12, "largest_move_of_the_rest_Å": 0.46, "with_the_rest_in_its_lowest_known_form": {"about": "Another calculation reached a lower structure of the remaining atoms, as the surface with NH₂ replaced by Cl (1 in the cell). Getting there from this one may take several hops, which weren't calculated.", "energy_eV": {"r²SCAN+rVV10": 0.25, "RPBE": -0.13, "rev-vdW-DF2": 0.14, "HSE06": 0.18}}}]}, "the_modified_layer": {"about": "All in r²SCAN+rVV10, as means over each group. For the surface's own atoms, two numbers are the values before and after the modification. Bonds are judged by distance. A back bond joins two of the starting surface's atoms, other than H and terminal groups, and counts as broken once it's 25% longer or another atom has gone into it. ICOHP (more negative for a stronger covalent bond, and not a bond energy) and the bond order ICOBI come from our DFT code's own, still provisional projection, and compare only between bonds of the same elements. Bader's charges are left out where their basins are in doubt. Löwdin's depend on the projection, and show only trends.", "added_atoms": [{"atoms": "1 Cl, held by hydrogen bonds alone", "Bader_charge_e": -0.77, "Löwdin_charge_e": -0.59}, {"atoms": "1 H, bonded to 1 N", "height_over_those_Å": 0.46, "Bader_charge_e": 0.35, "Löwdin_charge_e": 0.27, "H–N": {"length_Å": 1.017, "ICOHP_eV": -9.45, "ICOBI": 0.85}}], "lowest_and_highest_added_atom_over_the_starting_top_Å": [-2.63, -0.36], "mean_distance_to_the_nearest_like_added_atom_Å": {"Cl": 11.01, "H": 11.01}, "the_surface's_atoms": [{"atoms": "1 N, bonded to 1 H of the added atoms", "rise_Å": 0.02, "Bader_charge_e": [-1.67, -1.48], "change_of_Löwdin_charge_e": 0.05, "back_bonds_an_atom": {"before": 4.0, "kept": 3.0, "broken": 1.0}, "kept_back_bonds": {"to": "Ga", "length_Å": [1.946, 1.958], "ICOHP_eV": [-5.67, -5.5], "ICOBI": [0.662, 0.637]}}], "broken_back_bonds_in_the_cell": 3, "held_by_hydrogen_bonds_alone": {"Cl⁻": 1}}, "levels_eV": {"about": "The edges are the highest filled and lowest empty levels on the mesh, from the vacuum over the top face. The whole slab's are often states of its untreated back, so the upper half's take only levels with a third or more of their weight above about the starting slab's middle, and can jump by 1 eV or more as a level crosses that share. They are a thin slab's, which may be surface states, and aren't the bulk's ionisation energy or electron affinity.", "edges": {"r²SCAN+rVV10": {"before": {"whole_slab": [-5.29, -2.61], "upper_half": [-5.29, -1.78]}, "after": {"whole_slab": [-5.8, -3.25], "upper_half": [-5.8, -2.35]}}, "HSE06": {"before": {"whole_slab": [-5.84, -2.39], "upper_half": [-5.84, -1.61]}, "after": {"whole_slab": [-6.44, -3.06], "upper_half": [-6.44, -2.2]}}}, "rise_of_the_vacuum_level_over_the_held_atoms'_potential": {"r²SCAN+rVV10": 0.66, "RPBE": 0.66, "rev-vdW-DF2": 0.63, "HSE06": 0.69}}, "other_structures": {"others_that_r²SCAN+rVV10_relaxed_to_within_0.01_to_0.2_eV_a_cell": 4, "some_with_other_sites_or_bonds (which needn't be the next lowest)": [{"r²SCAN+rVV10_energy_above_this_one_eV_a_cell": 0.41, "added_atoms": "1 Cl held by hydrogen bonds alone; 1 H bonded to 1 N. Broken bonds of the surface's own: 0."}]}, "structure": {"about": "Relaxed in r²SCAN+rVV10, in Cartesian Å, and without its 69 deepest atoms.", "cell": [[11.006, 0.0, 0.0], [-5.503, 9.531, 0.0], [0.0, 0.0, 31.0]], "added": ["Cl 4.58 7.91 13.47", "H 4.06 7.01 11.20"], "others": ["H 8.56 2.33 16.44", "H 8.24 0.73 16.42", "N 8.03 1.61 15.97", "Ga 8.20 1.59 14.13", "H 2.06 3.81 13.83", "H 7.39 5.60 13.79", "H 1.25 5.64 13.76", "H 2.63 6.53 13.75", "H 4.05 4.08 13.75", "H 4.77 5.53 13.74", "H 5.04 2.28 13.74", "H -4.43 9.33 13.74", "H -2.85 9.03 13.70", "H 1.94 8.73 13.70", "H -1.05 5.66 13.69", "H 3.75 1.31 13.68", "H -0.33 2.16 13.68", "H -0.96 8.81 13.67", "H -0.34 4.19 13.66", "H 6.64 3.58 13.65", "H 1.84 2.19 13.65", "H -0.14 7.43 13.62", "H 6.62 7.05 13.60", "H -2.68 6.97 13.53", "H 10.29 0.57 13.52", "H 6.24 0.35 13.52", "H 8.31 3.86 13.44", "N 4.82 4.59 13.34", "N 1.71 6.43 13.34", "N 1.94 0.12 13.32", "N 1.55 3.11 13.31", "N -1.02 7.86 13.31", "N 7.24 0.12 13.31", "N 4.68 1.44 13.30", "N -3.58 6.48 13.30", "N 9.98 1.51 13.29", "N -1.12 4.73 13.28", "N 7.51 3.19 13.28", "Ga 4.59 4.69 11.46", "Ga 1.78 6.33 11.45", "Ga 1.89 0.04 11.44", "Ga 1.82 3.18 11.43", "Ga 4.57 1.59 11.41", "Ga -0.92 7.95 11.41", "Ga -0.91 4.78 11.39", "Ga 7.27 0.01 11.36", "Ga -0.90 1.64 11.35", "Ga 7.35 3.17 11.33", "Ga -3.62 6.32 11.32", "H 5.64 7.94 11.17", "H 4.05 8.85 11.16", "N 3.65 3.16 10.75", "N 0.92 1.58 10.74", "N 6.42 4.77 10.74", "N 3.61 6.23 10.74", "N 0.92 7.93 10.73", "N 0.91 4.76 10.73", "N 3.69 0.00 10.73", "N 6.40 1.61 10.72", "N -1.81 6.36 10.71", "N -4.45 7.95 10.71", "N 9.09 0.11 10.71", "N -1.83 3.19 10.71", "Ga 3.66 3.17 8.81", "Ga 0.92 1.59 8.80", "Ga 0.92 4.76 8.80", "Ga 0.92 7.93 8.80", "Ga 3.67 0.00 8.80", "Ga 3.66 6.35 8.79", "Ga 6.41 4.77 8.79", "Ga 6.41 1.59 8.78", "Ga -1.82 6.35 8.78", "Ga -1.83 3.18 8.77", "Ga -4.58 7.95 8.76", "Ga 3.66 9.53 8.76"]}, "run_times": ["r²SCAN+rVV10 relaxation of the starting surface in our DFT code, with other functionals' single points (144 atoms): 469 s on 16 vCPUs (AMD EPYC).", "r²SCAN+rVV10 relaxations of a gas in our DFT code, with other functionals' single points, 2 runs (2 to 4 atoms): 56 to 291 s each on 8 vCPUs (AMD EPYC).", "relaxations with the treatment undone, on the learned potential PET-MAD-S (1.6): 27 s on 16 vCPUs (AMD EPYC 9755).", "HSE06 single points in our DFT code, from r²SCAN+rVV10's states, 2 runs (144 to 146 atoms): 39 to 82 s each on one H100.", "basin hopping on the learned potentials PET-MAD-XS and PET-MAD-S (1.6), 3 runs (146 atoms): 1,908 to 2,821 s each on 16 vCPUs (AMD EPYC, Intel Xeon).", "r²SCAN+rVV10 relaxations of a coverage's candidates in our DFT code, with other functionals' single points, 2 runs (146 atoms): 1,285 to 7,834 s each on 16 vCPUs (AMD EPYC 9755, Intel Xeon).", "relaxations with a learned potential, and not DFT, 3 runs (146 atoms): 1 to 4 s each on one shared H100.", "r²SCAN+rVV10 relaxations of the surfaces that products leave behind, in our DFT code, with other functionals' single points (142 atoms): 1,822 s on 16 vCPUs (AMD EPYC 9755)."]}